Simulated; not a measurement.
{"formula": "InGe6Se8", "space_group": "R-3", "property": "electric field gradients and quadrupole couplings", "method": {"name": "r²SCAN+rVV10", "program": "dft", "known_error": "In our tests on 74 crystals, 83 quadrupole couplings of various elements lay typically 10% from the measured ones, and within 25% four times in five, though small ones can be far off."}, "notes": ["The gradients are for atoms at rest. Vzz is the tensor's principal value of largest size. A coupling is the size of eQVzz/h, for the isotope's tabulated quadrupole moment Q (Stone, IAEA, INDC(NDS)-0833, 2021). A site's number counts its element's sites in the structure's order.", "Spin–orbit coupling is left out, which can move the gradients at and beside In. In our tests it moved some heavy elements' by next to nothing, and Bi's in Bi₂Se₃ by over half."], "caution": "Some of these results are doubtful; see the notes after them.", "structure": {"cell": {"a": 9.245, "c": 15.333}, "sites": [["In", "3a", 0, 0, 0], ["Ge", "18f", 0.0029, 0.2405, 0.3615], ["Se", "6c", 0, 0, 0.2798], ["Se", "18f", 0.0416, 0.7698, 0.0956]], "relaxed_in": "r²SCAN+rVV10", "starting_structure": "a calculated one from the Alexandria database"}, "values": {"sites": {"In": {"Vzz_1e21_V_per_m2": 2.48, "asymmetry": 0.0, "Vzz_axis": "along c", "isotope": "115In", "quadrupole_coupling_size_MHz": 46.4, "highest_NQR_line_MHz": 7.73}, "Ge": {"Vzz_1e21_V_per_m2": -5.85, "asymmetry": 0.45, "isotope": "73Ge", "quadrupole_coupling_size_MHz": 27.7, "highest_NQR_line_MHz": 4.55}, "Se1": {"Vzz_1e21_V_per_m2": -5.38, "asymmetry": 0.0}, "Se2": {"Vzz_1e21_V_per_m2": -10.9, "asymmetry": 0.58}}}, "ground_state": {"method": "r²SCAN+rVV10", "program": "dft", "energy_above_hull_meV_per_atom": 117, "magnetic_order": "none"}, "notes_on_the_results": {"notes": ["By Löwdin's projections, In's p orbital along the axis of Vzz holds 0.53 electrons, and the two across it 0.54 each on average. These counts move charge from anions to cations, so they compare only between sites with like neighbours, and to about 0.03 electron. In our tests an imbalance of under 0.2 electron followed the gradient poorly.", "At Ge, Se1 and Se2, a coarser mesh of k-points may change the gradient by up to a quarter, or by 0.04 × 10²¹ V/m² where it is small.", "The remaining notes are on the crystal's structure and ground state.", "The ground state's Fermi level lies about 0.3 eV below a gap of about 0.9 eV, with 1 hole between them for every 15 atoms."]}, "run_times": {"this_property": ["r²SCAN+rVV10 single point with electric field gradients, 2 runs (15 atoms): 19 s (7×7×7 k-mesh) and 29 s (648 k-points) on 16 vCPUs (AMD EPYC).", "r²SCAN+rVV10 single point (15 atoms, 7×7×7 k-mesh): 22 s on 16 vCPUs (AMD EPYC).", "Together these used 19 vCPU-minutes."]}}